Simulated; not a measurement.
{"formula": "Ni2Rh3O8", "space_group": "C2/m", "property": "relaxed structure and formation energy", "method": {"name": "r²SCAN+U (U = 2.4 eV on Ni)", "program": "dft", "known_error": "On oxides and halides with a U in our tests, it missed measured formation enthalpies by 0.03 eV per atom and volumes by 1% on average. Its competing phases and elements may have used any of our builds. Put on one zero, their energies agreed within 0.13 meV per atom in nine of ten, but about one magnetic run in fifty ended in another state."}, "notes": ["A learned potential took the relaxation's first steps, and DFT finished it. No distortion of lower symmetry was looked for, except any that an order of spins or orbitals brings, so the crystal may be unstable against one.", "The hull is built from a list of measured and predicted phases of these elements, in the same method. Most of those were relaxed by a learned potential and then loosely by DFT, which in a few left the potential's cell as it was.", "The energies of the metals with a U, and of O₂, F₂ and Cl₂, each have a shift that is fitted to measured formation enthalpies.", "The states at the Fermi level are averaged over about 0.1 eV.", "A label such as Rh1 counts that element's sites, in the structure's order.", "The formation energy is relative to Ni's fitted energy, fcc Rh and O₂'s fitted energy.", "Our list of phases has no other structure of this formula, so none was compared.", "The calculation leaves out spin–orbit coupling, which is strong on Rh, and can change or remove the moments, and with them the order and any gap.", "r²SCAN+U can choose the wrong magnetic order, or give one to a crystal that really has none."], "caution": "Some of these results are doubtful; see the notes after them.", "values": {"formation_energy_eV_per_atom": -0.985, "energy_above_hull_meV_per_atom": 124, "band_gap_eV": 0.0, "states_at_fermi_level_per_eV_per_atom": 0.4, "unenhanced_sommerfeld_coefficient_mJ_per_K2_per_mol_of_atoms": 0.95, "density_g_per_cm3": 6.51, "volume_Å3_per_atom": 10.87, "magnetic_order": "antiferromagnetic", "kind_of_order_is_decided_in_this_method": false, "net_moment_μB_per_formula_unit": 0.0, "dimensions_of_bonding": 3, "is_polar": false, "nearest_neighbours_Å": {"Rh–O": 1.94, "Ni–O": 1.96}, "neighbours": {"Ni": "5 O (1 at 1.96, 2 at 2.02 and 2 at 2.06 Å) [NiO₅ square pyramid]", "Rh1": "6 O (2 at 1.99 and 4 at 2.03 Å) [RhO₆ octahedron, angles 83 to 97°]", "Rh2": "6 O (2 at 1.94, 2 at 1.99 and 2 at 2.01 Å) [RhO₆ octahedron, angles 81 to 98°]", "O1": "3 Rh at 1.99 Å", "O2": "2 Rh at 1.94 Å and 1 Ni at 1.96 Å", "O3": "2 Rh at 2.01 and 2.03 Å and 2 Ni at 2.02 and 2.06 Å"}, "shortest_distances_of_other_pairs_Å": {"Ni–Rh": 2.76, "Rh–Rh": 2.9, "Ni–Ni": 3.13}, "lowest_mixture_of_other_formulas": [{"formula": "RhO2", "space_group": "P4_2/mnm", "share_of_atoms": 0.692, "formation_energy_eV_per_atom": -1.055, "structure_is_from": "the Materials Project"}, {"formula": "NiO", "space_group": "Fm-3m", "share_of_atoms": 0.308, "formation_energy_eV_per_atom": -1.234, "structure_is_from": "the Materials Project"}], "energy_above_that_mixture_meV_per_atom": 124}, "structure": {"cell": {"a": 9.359, "b": 5.921, "c": 5.149, "beta": 98.04}, "sites": [["Ni", "4i", 0.2885, 0, 0.9406], ["Rh", "2a", 0, 0, 0], ["Rh", "4h", 0, 0.2555, 0.5], ["O", "4i", 0.1051, 0, 0.3626], ["O", "4i", 0.3945, 0, 0.6389], ["O", "8j", 0.1258, 0.2322, 0.8489]], "relaxed_in": "r²SCAN+U (U = 2.4 eV on Ni)", "before_relaxation": {"source": "a calculated one from the Alexandria database", "space_group": "C2/m", "cell": {"a": 9.518, "b": 5.966, "c": 5.259, "beta": 98.77}, "sites": [["Ni", "4i", 0.2902, 0, 0.9381], ["Rh", "2a", 0, 0, 0], ["Rh", "4h", 0, 0.2599, 0.5], ["O", "4i", 0.0999, 0, 0.3637], ["O", "4i", 0.3841, 0, 0.6251], ["O", "8j", 0.1232, 0.234, 0.8533]]}}, "notes_on_the_results": {"notes": ["Through its 5 O, Ni shares edges with 2 Ni and 1 Rh, and corners with 8 Rh. Through its 6 O, Rh1 shares edges with 2 Ni and 4 Rh, and corners with 4 Ni. Through its 6 O, Rh2 shares edges with 4 Rh, and corners with 6 Ni.", "The magnetic order is undecided, since the lowest states are too close to rank with confidence.", "Occupations of the d shells' natural orbitals, out of 1 for each spin, with U = 2.4 eV on Ni: Ni, majority 1.00 × 2, 0.99 × 2, 0.97 and minority 0.99 × 2, 0.97, 0.17, 0.15.", "The electrons with a U may settle in several states, and this is the lowest that a search found in this cell.", "The crystal comes out as a metal with its U, which suits insulators: a U favours moments, and an order of charges or orbitals that would open a gap can be missed."]}, "run_times": {"relaxation_and_ground_state": ["The learned potential PET-OMat, first guess at the structure, which DFT may not use (13 atoms): 11 s on 4 vCPUs (AMD EPYC).", "r²SCAN+U single point, 5 runs: from 14 s to 19 s (both of those: 13 atoms, 64 k-points, spin-polarised) on 4 vCPUs (AMD EPYC), summing to 81 s.", "r²SCAN+U single point, 28 runs (spin-polarised): from 8 s (13 atoms, 216 k-points, light settings) to 57 s (26 atoms, 360 k-points) on 16 vCPUs (AMD EPYC), summing to 11 min.", "r²SCAN+U search for the lowest filling of the orbitals, 2 runs (spin-polarised, light settings): 19 s (26 atoms, 12 k-points) and 62 s (13 atoms, 3×3×3 k-mesh) on 4 vCPUs (AMD EPYC).", "r²SCAN+U relaxation, 3 runs (spin-polarised): from 34 s (13 atoms, 288 k-points, 7 steps) to 58 s (26 atoms, 160 k-points, 6 steps) on 16 vCPUs (AMD EPYC), summing to 2.4 min.", "r²SCAN+U single point with band energies (26 atoms, 360 k-points, bands at 239 k-points, spin-polarised): 1.8 min on 16 vCPUs (AMD EPYC).", "Together these used 4.1 vCPU-hours."]}}